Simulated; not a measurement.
{"formula": "AgCu2PS4", "space_group": "I-42m", "property": "phonon spectrum", "method": {"name": "harmonic phonons by finite displacements in r²SCAN", "program": "The DFT code for the forces and phonopy 4.13 for the interpolation, with our own scripts for the force constants and sums", "known_error": "In our tests of r²SCAN on insulators without moments, the highest optical frequency at Γ, without any longitudinal shift, was typically 1.3% from the measured one (91 crystals) and the entropy at 298 K 1.2% (62), with nine in ten within about 6 and 4%, but one soft polar mode was 30% too low."}, "notes": ["The force constants are from frozen waves at 4 distinct wavevectors, on a superlattice that is at least 11 Å across.", "The LO–TO splitting is from Born charges and ε∞ found by perturbation theory with r²SCAN.", "The optical frequencies at Γ are without the shift of the longitudinal modes.", "The sums over the modes are given whether or not the crystal survives to each temperature, and leave out anharmonicity and thermal expansion.", "An instability between the calculated wavevectors could be missed, as could a weak one to a uniform strain.", "The Debye temperature is that of a Debye spectrum with the same mean frequency, and can lie far from the usual one, which rests on the sound waves.", "The dispersion's lines are in the reciprocal axes of the conventional cell, and run from Γ up to the wave that doubles the primitive cell. A point with * is interpolated, which is least sure for the lowest branches, and can make a real mode imaginary. At ζ = 0 the longitudinal modes have their shift for that direction.", "Wavevectors q are in the reciprocal axes of the conventional cell.", "The remaining notes are on the crystal's structure and ground state.", "r²SCAN puts Cu's and Ag's filled d levels too high, so such a compound's gap is typically 0.6 to 1.1 eV too narrow, and can close."], "values": {"has_imaginary_modes": false, "highest_frequency_cm-1": 508, "optical_frequencies_at_gamma_cm-1": [35, 35, 69, 80, 113, 113, 162, 164, 164, 241, 241, 272, 275, 283, 290, 290, 305, 381, 473, 473, 476], "highest_longitudinal_frequency_at_gamma_cm-1": 506, "frequencies_at_zone_boundary_cm-1": {"q = (0, 0, 1)": [42, 42, 60, 67, 67, 73, 107, 107, 115, 184, 189, 189, 228, 228, 261, 264, 268, 284, 284, 313, 377, 489, 489, 508], "q = (1/2, 1/2, 0)": [43, 47, 52, 54, 69, 75, 95, 98, 127, 182, 182, 191, 214, 234, 245, 250, 280, 292, 300, 322, 379, 486, 499, 500], "q = (1/2, 0, 1/2)": [44, 44, 58, 73, 75, 87, 95, 104, 117, 159, 171, 193, 219, 226, 261, 263, 283, 296, 300, 301, 378, 479, 483, 505]}, "dispersion_cm-1": {"(ζ, 0, 0)": {"ζ = 0": [0, 0, 0, 35, 36, 69, 80, 113, 113, 162, 164, 170, 241, 242, 272, 275, 283, 290, 293, 305, 381, 473, 476, 497], "ζ = 1/4*": [30, 38, 46, 48, 68, 79, 80, 106, 111, 160, 171, 172, 228, 236, 266, 267, 288, 292, 298, 304, 380, 474, 479, 499], "ζ = 1/2*": [44, 52, 57, 69, 77, 87, 99, 102, 114, 158, 177, 186, 218, 227, 259, 264, 287, 295, 298, 301, 378, 480, 487, 501], "ζ = 3/4*": [46, 51, 59, 70, 72, 74, 103, 106, 118, 171, 186, 193, 221, 226, 261, 262, 277, 288, 292, 307, 376, 487, 495, 499], "ζ = 1": [42, 42, 60, 67, 67, 73, 107, 107, 115, 184, 189, 189, 228, 228, 261, 264, 268, 284, 284, 313, 377, 489, 489, 508]}, "(ζ, ζ, 0)": {"ζ = 0": [0, 0, 0, 35, 36, 69, 80, 113, 113, 162, 164, 170, 241, 242, 272, 275, 283, 290, 293, 305, 381, 473, 476, 497], "ζ = 1/8*": [25, 27, 36, 42, 55, 75, 79, 109, 113, 164, 167, 170, 235, 237, 268, 269, 288, 291, 294, 307, 381, 476, 477, 496], "ζ = 1/4*": [37, 46, 46, 50, 78, 87, 93, 96, 112, 163, 174, 179, 226, 227, 259, 262, 287, 293, 296, 313, 380, 480, 487, 495], "ζ = 3/8*": [44, 49, 53, 54, 73, 80, 92, 101, 121, 174, 181, 189, 217, 228, 249, 255, 282, 293, 299, 319, 379, 484, 496, 496], "ζ = 1/2": [43, 47, 52, 54, 69, 75, 95, 98, 127, 182, 182, 191, 214, 234, 245, 250, 280, 292, 300, 322, 379, 486, 499, 500]}, "(0, 0, ζ)": {"ζ = 0": [0, 0, 0, 35, 35, 69, 80, 113, 113, 164, 164, 168, 241, 241, 272, 275, 285, 290, 290, 305, 381, 473, 473, 506], "ζ = 1/4*": [21, 21, 38, 39, 39, 72, 79, 112, 112, 167, 167, 169, 240, 240, 270, 273, 283, 289, 289, 307, 380, 476, 476, 506], "ζ = 1/2*": [34, 34, 51, 51, 56, 76, 89, 110, 110, 173, 176, 176, 236, 236, 267, 269, 278, 287, 287, 310, 379, 481, 481, 507], "ζ = 3/4*": [40, 40, 59, 62, 62, 74, 108, 108, 108, 180, 185, 185, 231, 231, 263, 266, 271, 285, 285, 312, 377, 487, 487, 508], "ζ = 1": [42, 42, 60, 67, 67, 73, 107, 107, 115, 184, 189, 189, 228, 228, 261, 264, 268, 284, 284, 313, 377, 489, 489, 508]}}, "density_of_states": {"bin_width_cm-1": 40, "percent_of_modes": [2, 22, 13, 1, 12, 8, 9, 16, 0, 4, 0, 2, 11]}, "mean_frequency_cm-1": 217, "mean_frequency_by_element_cm-1": {"Ag": 71, "Cu": 110, "P": 373, "S": 268}, "debye_temperature_of_the_mean_frequency_K": 416, "widest_gap_cm-1": 92, "branch_groups": [{"branches": 9, "range_cm-1": [0, 127], "kinetic_energy_percent": {"Cu": 55, "Ag": 30, "S": 13}}, {"branches": 3, "range_cm-1": [158, 194], "kinetic_energy_percent": {"S": 57, "P": 22, "Cu": 15}}, {"branches": 8, "range_cm-1": [210, 322], "kinetic_energy_percent": {"S": 88}}, {"branches": 1, "range_cm-1": [376, 381], "kinetic_energy_percent": {"S": 100}}, {"branches": 3, "range_cm-1": [473, 508], "kinetic_energy_percent": {"P": 62, "S": 38}}], "zero_point_energy_meV_per_atom": 40.3, "vibrational_free_energy_meV_per_atom": {"50 K": 39, "100 K": 35, "200 K": 17, "298 K": -11, "600 K": -139, "1000 K": -366}, "vibrational_entropy_J_per_K_mol_atoms": {"50 K": 4.7, "100 K": 11.7, "200 K": 23.3, "298 K": 31.7, "600 K": 48.1, "1000 K": 60.5}, "isochoric_heat_capacity_J_per_K_mol_atoms": {"50 K": 7.2, "100 K": 13.3, "200 K": 19.8, "298 K": 22.2, "600 K": 24.2, "1000 K": 24.7}, "isochoric_specific_heat_at_298_K_J_per_g_K": 0.45, "mean_on_site_force_constant_N_per_m": {"Ag": 49, "Cu": 58, "P": 298, "S": 157}, "rms_displacement_along_one_axis_at_298_K_Å": {"Ag": 0.158, "Cu": 0.133, "P": 0.084, "S": 0.103}, "rms_displacement_along_one_axis_at_0_K_Å": {"Ag": 0.053, "Cu": 0.055, "P": 0.046, "S": 0.051}, "rms_displacement_by_axis_at_298_K_Å": {"Ag": {"c": 0.158, "perpendicular to c": 0.158}, "Cu": {"c": 0.134, "perpendicular to c": 0.132}, "P": {"c": 0.085, "perpendicular to c": 0.084}, "S": {"c": 0.11, "perpendicular to c": 0.1}}}, "structure": {"cell": {"a": 5.503, "c": 9.73}, "sites": [["Ag", "2a", 0, 0, 0], ["Cu", "4d", 0, 0.5, 0.25], ["P", "2b", 0, 0, 0.5], ["S", "8i", 0.2139, 0.2139, 0.3722]], "relaxed_in": "r²SCAN", "starting_structure": "a calculated one from the Alexandria database"}, "ground_state": {"method": "r²SCAN", "program": "dft", "energy_above_hull_meV_per_atom": 0, "magnetic_order": "none"}, "notes_on_the_results": {"notes": ["The zone's boundary is listed only where a wave doubles the cell. The softest mode there has 80% of its kinetic energy on Ag and 15% on S, and moves the atoms mostly perpendicular to c. Ag moves furthest."]}, "run_times": {"this_property": ["r²SCAN single point, 11 runs (8 atoms, 6×6×6 k-mesh): 12 to 25 s each on 4 vCPUs (AMD EPYC), summing to 4.2 min.", "r²SCAN single point, 24 runs (16 atoms, 108 k-points): 12 to 23 s each on 16 vCPUs (AMD EPYC), summing to 6.2 min.", "r²SCAN DFPT permittivity and Born charges with their ground state (8 atoms, 5×5×5 k-mesh, further k-points of its own for the field's response): 19 s on 16 vCPUs (AMD EPYC).", "phonopy, phonon spectrum and thermal properties from given force constants (8 atoms): 3 s on 4 vCPUs (AMD EPYC).", "phonopy, phonon density of states from given force constants (8 atoms): 2 s on 4 vCPUs (AMD EPYC).", "phonopy, phonon dispersion from given force constants (8 atoms): 2 s on 4 vCPUs (AMD EPYC).", "Together these used 2.0 vCPU-hours."]}}